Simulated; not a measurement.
{"formula": "Ta6RuRh5", "space_group": "Immm", "property": "electric field gradients and quadrupole couplings", "method": {"name": "r²SCAN", "program": "dft", "known_error": "In our tests on 74 crystals, 83 quadrupole couplings of various elements lay typically 10% from the measured ones, and within 25% four times in five, though small ones can be far off."}, "notes": ["The gradients are for atoms at rest. Vzz is the tensor's principal value of largest size. A coupling is the size of eQVzz/h, for the isotope's tabulated quadrupole moment Q (Stone, IAEA, INDC(NDS)-0833, 2021). A site's number counts its element's sites in the structure's order.", "Spin–orbit coupling is left out, which can move the gradients at and beside Ta. In our tests it moved some heavy elements' by next to nothing, and Bi's in Bi₂Se₃ by over half."], "caution": "Some of these results are doubtful; see the notes after them.", "values": {"sites": {"Ta1": {"Vzz_1e21_V_per_m2": -2.01, "asymmetry": 0.86, "isotope": "181Ta", "quadrupole_coupling_size_MHz": 154, "highest_NQR_line_MHz": 30.4}, "Ta2": {"Vzz_1e21_V_per_m2": -2.26, "asymmetry": 0.54, "isotope": "181Ta", "quadrupole_coupling_size_MHz": 173, "highest_NQR_line_MHz": 36.0}, "Ru": {"Vzz_1e21_V_per_m2": 0.4, "asymmetry": 0.8, "Vzz_axis": "along b", "isotope": "101Ru", "quadrupole_coupling_size_MHz": 4.4, "highest_NQR_line_MHz": 1.2}, "Rh1": {"Vzz_1e21_V_per_m2": 2.07, "asymmetry": 0.05}, "Rh2": {"Vzz_1e21_V_per_m2": 2.8, "asymmetry": 0.14}, "Rh3": {"Vzz_1e21_V_per_m2": 2.18, "asymmetry": 0.07}}}, "structure": {"cell": {"a": 4.076, "b": 7.546, "c": 12.203}, "sites": [["Ta", "4g", 0, 0.2451, 0], ["Ta", "8l", 0, 0.2528, 0.334], ["Ru", "2b", 0, 0.5, 0.5], ["Rh", "2c", 0.5, 0.5, 0], ["Rh", "4i", 0, 0, 0.1712], ["Rh", "4j", 0.5, 0, 0.3353]], "relaxed_in": "r²SCAN", "starting_structure": "a calculated one from the Alexandria database"}, "ground_state": {"method": "r²SCAN", "program": "dft", "energy_above_hull_meV_per_atom": 46, "magnetic_order": "none"}, "notes_on_the_results": {"notes": ["At Ru, a coarser mesh of k-points changes the gradient by 18%.", "By Löwdin's projections, Ru's d orbitals hold 7.34 electrons, and dxy + dx²−y² − (dxz + dyz)/2 − dz² is +0.02, with z along the axis of Vzz. These counts move charge from anions to cations, so they compare only between sites with like neighbours, and to about 0.03 electron. A positive imbalance makes Vzz more positive, but uneven p orbitals, which aren't counted, often outweigh it.", "At Ta1, Ta2, Rh1, Rh2 and Rh3, a coarser mesh of k-points may change the gradient by up to a quarter, or by 0.04 × 10²¹ V/m² where it is small.", "Where the asymmetry is near 1, Vzz's sign and axis say little."]}, "run_times": {"this_property": ["r²SCAN single point with electric field gradients, 2 runs (12 atoms): 13 s (540 k-points) and 20 s (1,080 k-points) on 16 vCPUs (AMD EPYC).", "r²SCAN single point (12 atoms, 540 k-points): 16 s on 16 vCPUs (AMD EPYC).", "Together these used 13 vCPU-minutes."]}}